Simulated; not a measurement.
{"formula": "Ca5Ga2Sb6", "space_group": "Pbam", "property": "Seebeck coefficient against doping and temperature", "of": {"carriers": "electrons"}, "method": {"name": "Boltzmann equation at a constant relaxation time, on HSE06's bands with spin–orbit coupling, as our own script fitted them to its levels and r²SCAN's", "program": "The DFT code and BoltzTraP2 26.3.1", "known_error": "In our tests on five undoped semimetals at 300 K, it had the wrong sign in two, and missed the measured coefficients by 8 to 79 μV/K, while it gave another, Fe₂VAl, a false gap of about 1 eV. In later tests with the DFT code on ScAs and WSi₂, whose bands overlap by over 1 eV, it had the right signs, and missed their small coefficients by up to 7 μV/K. In our tests on 16 doped crystals with gaps under 1 eV in r²SCAN, it missed 66 measured coefficients by 20 μV/K in the median, and nine in ten by under 70. Our checks add no k-points between the lines that a note describes, so a value can occasionally be off by several times what they show, above all where many bands cross near an edge, as in a supercell."}, "notes": ["The undoped values hang on the gap, and the coefficient above all on the assumption that electrons and holes have the same relaxation time. At 300 K they hold only for a perfect crystal, since a real one's defects can outnumber so few carriers.", "Each mass is that of one parabolic band with as many electrons and the same conductivity or Seebeck coefficient. Those are of the electrons alone, and count the undoped crystal's own among them.", "The values without an axis are for grains of all orientations side by side.", "While one sign of carrier conducts, the coefficient depends on how the relaxation time changes with energy, and not on its length. The second set of values has scattering in proportion to the density of states, which in doped crystals missed measurements by more, nearly always falling short, and sometimes had the wrong sign.", "The highest power factor is sought among the dopings of 10¹⁷ to 10²¹ per cm³ that give the coefficient the carriers' own sign, and leave the Fermi level within 0.5 eV of the gap.", "Doping only moves the Fermi level in the static crystal's bands, which is crude at 10²¹ per cm³. Phonon drag and polarons are left out, and whether the crystal can be so doped or so heated isn't calculated.", "The remaining notes are on the crystal's structure and ground state.", "The ground state's band edges weren't searched for again with spin–orbit coupling, so its gap with that may be too wide. The ground state's two gaps alone don't show whether spin–orbit coupling has inverted the bands."], "caution": "Some of these results are doubtful; see the notes after them.", "structure": {"cell": {"a": 12.056, "b": 13.959, "c": 4.439}, "sites": [["Ca", "2a", 0, 0, 0], ["Ca", "4g", 0.0914, 0.2475, 0], ["Ca", "4g", 0.1726, 0.516, 0], ["Ga", "4h", 0.1704, 0.7113, 0.5], ["Sb", "4g", 0.1624, 0.8219, 0], ["Sb", "4h", 0.0242, 0.4002, 0.5], ["Sb", "4h", 0.1553, 0.0922, 0.5]], "relaxed_in": "r²SCAN+rVV10", "starting_structure": "a calculated one from the Materials Project"}, "values": {"net_doping_per_cm3": [1e+18, 1e+19, 1e+20, 1e+21], "seebeck_coefficient_microvolt_per_K": {"300 K": [-463, -274, -101, -6], "600 K": [-109, -283, -152, -21], "900 K": [-43, -110, -172, -41]}, "seebeck_coefficient_with_scattering_by_density_of_states_microvolt_per_K": {"300 K": [-393, -210, -86, 40], "600 K": [-156, -265, -133, 51], "900 K": [-82, -133, -150, 39]}, "seebeck_coefficient_by_axis_microvolt_per_K": {"a": {"300 K": [-417, -232, -83, -67], "600 K": [18, -223, -136, -104], "900 K": [53, -18, -163, -123]}, "b": {"300 K": [null, null, -96, -12], "600 K": [-283, -313, -147, -31], "900 K": [-202, -228, -176, -50]}, "c": {"300 K": [-469, -280, -104, 2], "600 K": [-71, -276, -154, -10], "900 K": [-11, -83, -171, -29]}}, "conductivity_over_relaxation_time_1e18_per_ohm_m_s": {"300 K": [0.096, 0.95, 8.7, 32], "600 K": [0.5, 0.98, 7.9, 33], "900 K": [2.0, 2.2, 7.2, 33]}, "conductivity_over_relaxation_time_by_axis_1e18_per_ohm_m_s": {"a": {"300 K": [0.02, 0.18, 1.2, 5.3], "600 K": [0.097, 0.16, 1.1, 6.1], "900 K": [0.38, 0.38, 0.97, 6.4]}, "b": {"300 K": [null, null, 7.0, 26], "600 K": [0.31, 0.76, 6.2, 26], "900 K": [1.2, 1.4, 5.5, 26]}, "c": {"300 K": [0.19, 1.9, 18, 66], "600 K": [1.1, 2.0, 16, 67], "900 K": [4.6, 4.9, 15, 66]}}, "undoped_seebeck_coefficient_microvolt_per_K": {"300 K": null, "600 K": -57, "900 K": -35}, "undoped_seebeck_coefficient_with_scattering_by_density_of_states_microvolt_per_K": {"300 K": -198, "600 K": -115, "900 K": -75}, "undoped_seebeck_coefficient_by_axis_microvolt_per_K": {"a": {"300 K": 54, "600 K": 70, "900 K": 61}, "b": {"300 K": null, "600 K": -256, "900 K": -198}, "c": {"300 K": -35, "600 K": -16, "900 K": -3}}, "undoped_conductivity_over_relaxation_time_1e18_per_ohm_m_s": {"300 K": 0.0094, "600 K": 0.48, "900 K": 2.0}, "undoped_conductivity_over_relaxation_time_by_axis_1e18_per_ohm_m_s": {"a": {"300 K": 0.0024, "600 K": 0.098, "900 K": 0.38}, "b": {"300 K": null, "600 K": 0.28, "900 K": 1.1}, "c": {"300 K": 0.02, "600 K": 1.1, "900 K": 4.6}}, "undoped_carriers_of_each_sign_per_cm3": {"300 K": 5.7e+16, "600 K": 3.3e+18, "900 K": 1.6e+19}, "fermi_level_above_the_conduction_band_bottom_eV": {"300 K": [-0.07, -0.01, 0.09, 0.45], "600 K": [-0.13, -0.08, 0.07, 0.43], "900 K": [-0.13, -0.11, 0.03, 0.4]}, "conductivity_mass_in_electron_masses": {"300 K": [0.29, 0.3, 0.33, 0.87], "600 K": [0.33, 0.33, 0.36, 0.85], "900 K": [0.38, 0.38, 0.4, 0.86]}, "seebeck_mass_in_electron_masses": {"300 K": [0.81, 0.83, 0.79, 0.18], "600 K": [0.73, 0.73, 0.67, 0.35], "900 K": [0.64, 0.64, 0.6, 0.45]}, "highest_power_factor_over_relaxation_time_1e10_W_per_m_K2_s": {"300 K": 10, "600 K": 18, "900 K": 22}, "doping_at_that_power_factor_per_cm3": {"300 K": 5e+19, "600 K": 8e+19, "900 K": 1e+20}, "seebeck_coefficient_at_that_power_factor_microvolt_per_K": {"300 K": -156, "600 K": -170, "900 K": -155}, "gap_of_these_bands_eV": 0.3}, "ground_state": {"method": "r²SCAN+rVV10", "program": "dft", "energy_above_hull_meV_per_atom": 0, "magnetic_order": "none"}, "notes_on_the_results": {"notes": ["The bands are r²SCAN's, corrected by a fit to HSE06's own levels at 34 k-points. Near the edges the fit misses a point that is left out of it by about 3 meV, on average.", "The bands have a gap of 0.30 eV, against a gap of 0.09 eV in r²SCAN with spin–orbit coupling. HSE06 was made self-consistent on a thin k-mesh, which can widen a narrow gap by about 0.05 eV.", "The sums count the calculated bands' states within 1.2 eV of the band edges, with BoltzTraP2's limit on the Fermi function's argument (fd._FD_XMAX) set to 60. For the second set, our script finds the mean squared velocity at each energy in bins of 0.005 meV, on up to eight randomly shifted k-meshes.", "BoltzTraP2 interpolated the bands from 467 k-points that symmetry leaves distinct, and misses further points near the edges by about 1 meV. The crystal's lattice planes lie up to 14.0 Å apart, so each k-point near a band edge was put on a line of 12 across the zone, at right angles to those planes. As a check, the sums were repeated with lines of half as many, and with a Fourier series that is smoother from one line to the next, and on a coarser mesh of the interpolated bands, each time with other random shifts. That changes the given tables of Seebeck coefficients and conductivities by 5% or less, with a coefficient's size taken as at least 86 μV/K and at most 500. Any that it changes by over 5%, or doesn't give, is null, as is an axis's coefficient wherever its conductivity is. So is any mass or power factor that rests on one, or itself changes by over 10%, or whose best doping isn't settled.", "The undoped crystal's own electrons and holes change the coefficient by 10 μV/K or more up to 10¹⁹ per cm³ at 600 K and up to 10²⁰ at 900 K, and the second set's often at heavier doping and lower temperature too. Those values hang on the gap, and on giving electrons and holes the same relaxation time.", "The remaining notes are on the crystal's structure and ground state.", "In r²SCAN+rVV10, a gap as narrow as this crystal's is often half the real one, or less."]}, "run_times": {"this_property": ["r²SCAN single point (26 atoms, 12 k-points): 32 s on 4 vCPUs (AMD EPYC).", "r²SCAN single point (26 atoms, 81 k-points): 24 s on 16 vCPUs (AMD EPYC).", "r²SCAN single point with band energies, 4 runs (26 atoms, 40 k-points): from 21 s (bands at 7 k-points) to 43 s (bands at 71 k-points) on 16 vCPUs (AMD EPYC), summing to 1.8 min.", "r²SCAN+SOC single point with band energies, 9 runs (26 atoms, 32 k-points): from 73 s (bands at 4 k-points) to 2.6 min (bands at 36 k-points) on 16 vCPUs, summing to 16 min.", "Gaussian-process model of a hybrid's correction to the bands, 3 runs: 2 s each on 4 vCPUs (AMD EPYC), summing to 6 s.", "HSE06+SOC single point with band energies, 5 runs (26 atoms, 6 k-points, bands at 6 k-points, light settings): 4.0 to 4.6 min each on 32 vCPUs (Intel Xeon), summing to 22 min.", "r²SCAN+SOC single point with band energies, 6 runs (26 atoms, 32 k-points): from 2.0 min to 5.3 min (both of those: bands at 47 k-points) on 16 vCPUs (Intel Xeon), summing to 22 min.", "BoltzTraP2, band interpolation and Boltzmann transport, 4 runs (26 atoms, 17 bands): from 14 s to 40 s (both of those: 467 irreducible k-points) on 4 vCPUs (Intel Xeon), summing to 1.8 min.", "Together these used 22 vCPU-hours."]}}